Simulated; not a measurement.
{"formula": "Co3Rh2Pt2", "space_group": "C2/m", "property": "magnetic moments under pressure", "method": {"name": "r²SCAN, from cells of slightly less and more volume with the shape and atoms relaxed, at 0 K", "program": "dft", "known_error": "In our tests of r²SCAN on three strongly magnetic metals, the net moment's fall with pressure was within 12% of the measured one in two of them, but three times too small in YFe₂, and in 29 crystals whose d ln m/d ln V was 1 or more, another meta-GGA found no magnetic order in half, and typically differed by a factor of two in the rest."}, "notes": ["The values leave out spin–orbit coupling.", "The remaining notes are on the crystal's structure and ground state.", "r²SCAN puts the magnetic metals Cr, Fe and Co too low in energy beside many of their compounds, so one that has been made can seem unstable, most of all where that element is among its competing phases.", "The magnetic orders were compared without spin–orbit coupling, which is strong on Rh, and can change which is lowest.", "r²SCAN can give a metal moments that are too large, or that the real one lacks, and can choose the wrong order."], "structure": {"cell": {"a": 8.418, "b": 3.765, "c": 5.879, "beta": 97.54}, "sites": [["Co", "2a", 0, 0, 0], ["Co", "4i", 0.284, 0, 0.8624], ["Rh", "4i", 0.1454, 0, 0.4194], ["Pt", "4i", 0.4282, 0, 0.269]], "relaxed_in": "r²SCAN", "starting_structure": "a calculated one from the Alexandria database"}, "values": {"log_moment_slope_with_log_volume": 0.83, "hydrostatic_bulk_modulus_GPa": 224}, "ground_state": {"method": "r²SCAN", "program": "dft", "energy_above_hull_meV_per_atom": 38, "magnetic_order": "ferromagnetic"}, "notes_on_the_results": {"notes": ["With 2% less and more volume (steps of 0.02 in ln V), and the shape and atoms relaxed, in the same magnetic order, the pressure changes by +4.78 and −4.19 GPa, which is a bulk modulus of 224 GPa. Each 1% of volume changes a by 0.34%, b by 0.32% and c by 0.34%, and the angles too.", "The integral of the spin density's size, which is 1.34 μB per atom, changes by −1.53% when squeezed and by +1.77% when stretched, so d ln m/d ln V is 0.83. The net moment changes by −0.123 and +0.149 μB per formula unit."]}, "run_times": {"this_property": ["r²SCAN relaxation in a fixed cell, 9 runs (7 atoms, 980 k-points, spin-polarised): from 50 s (2 steps) to 1.9 min (5 steps) on 16 vCPUs (Intel Xeon), summing to 10 min."]}}